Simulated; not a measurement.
{"film": "Mo2N", "face": "β-Mo₂N(001)", "precursor": "Mo((CH3)3CN)2(N(CH3)2)2", "co_reactants": ["N2H4"], "about": "A calculated cycle of thermal atomic layer deposition (ALD), in growth on one face of the film itself, so it says nothing of nucleation on another material. Its values are calculated, and use a measurement only where they say so. The precursor and the process may never have been tried, and volatility wasn't calculated. * marks an adsorbed species, (g) a gas and (s) a solid. Formulas show which atoms are joined, and no multiple bonds.", "caveat": "In rev-vdW-DF2's tests of this slab with Cl, CO and an adatom, a finer k-mesh than the energies' moved an energy of adsorption by up to 0.03 eV (1.3%), a wider cell (where the site was the same) by 0.01 eV (0.4%), and more held layers by 0.01 eV (0.6%), where the percentages are of those energies' mean size. In rev-vdW-DF2 3.5% of the bulk crystal's phonon modes are imaginary, down to 125i cm⁻¹, so it may distort, though this slab didn't. By that functional's static energies this ending would take up more N wherever the film is stable, so a lone fragment here binds to a face that would probably be partly covered. Vibrations are taken on a rigid slab, so by the reduced mass the stretch of a bond to one of its N, other than H's, can be a quarter or more too low. The film is taken to be this form of the crystal, though it may grow in another, or be amorphous.", "series": ["Thermal ALD on β-Mo₂N(001) with N2H4, in which the metal's precursor changes", "Thermal ALD on β-Mo₂N(001) from Mo((CH3)3CN)2(N(CH3)2)2, in which the co-reactant changes", "Thermal ALD from Mo((CH3)3CN)2(N(CH3)2)2 and N2H4, in which the film or its face changes"], "conditions": "Mo((CH3)3CN)2(N(CH3)2)2 at 10 Pa for 2 s, then N2H4 at 100 Pa for 10 s, each followed by 5 s in vacuum.", "method": {"slab": "The slab was cut from the crystal at rev-vdW-DF2's lattice (a = 4.244, c = 7.987 Å), and is 10.3 Å thick, with its lowest 67% of atoms held and Mo and N outermost. In rev-vdW-DF2 it had the lowest surface energy of 12 endings with the film's own formula, of 8 low-index faces that aren't polar, each in its smallest cell.", "dft": "Plane-wave PAW DFT in our DFT code. Each adsorbed fragment and each step was calculated alone on a slab about 11 to 14 Å wide. Learned potentials proposed poses and paths, and rev-vdW-DF2 gave the structures and the adsorbates' harmonic vibrations. r²SCAN+rVV10, optB88-vdW and RPBE are single points on those. optB88-vdW is close kin to rev-vdW-DF2, so their agreement shows little. RPBE has no dispersion, and can leave a molecule unbound on those structures, which acts as a false barrier to its landing, so its kinetics means little for bulky precursors.", "network": "The steps were listed by rule: the loss of each ligand, the scissions of small fragments, chosen transfers of H and of ligands, and the ways to volatile products. A step outside that list may be faster. A metal complex or silane that any of our cycles doses is taken only in the pose in which it lands, even where a step makes it on the face. Some have a form that is lower by 0.2 to about 2 eV, so such a step can be far too slow. A larger ligand breaks down only by the one or two routes that a rough search with the learned potential PET-MAD found easiest, and takes H in one order. That choice matters: for one Ru precursor, adding other cycles' carbon fragments cut the growth 7 to 600 times, and the precursor's own deposition thousands of times. On a nitride the metal can also take one NH3, or a fragment of it, which may have fewer H as ligands leave. It keeps that while its other ligands leave in one assumed order. The metal and its N then join a nitride as at a kink, bare or with one adsorbed O, or in the further run with one halogen, and nitrides can grow in every run. No N bridges two adsorbed metal atoms, and the slab's own N can be bonded to, but leaves only by way of the solid. An amine or a hydrazine gives the metal N only by breaking on the face. For crowding, species with only N, H and the metal count as a co-reactant's, whichever reactant brought their N.", "rates": "Harmonic transition-state theory, on the adsorbates' own modes less a saddle's lowest, with those under 50 cm⁻¹ raised to that, and ideal gases with their full entropy. There's no tunnelling, and equivalent paths count once. Diffusion and a molecule's landing in its adsorbed state are assumed to have no barrier. An atom joins or leaves a solid, with no barrier, as a bare adatom. On a flat face a lone one usually lies well above the solid, so the last ligand may leave more easily at a real step or island. A metal atom can also do so with one of the face's O, as at a kink, and in a further run with one halogen. Either can give etching, which may or may not be real. Where DFT's layers of a compound film's own elements, or of Al or Zn, gather into islands, atoms also pass straight between those and the solids, which can speed etching as well as growth, though a step's values are a lone adatom's. Other atoms first have to leave theirs.", "simulation": "Our own mean-field rate equations, with 15 sites a nm² and nothing fitted to measurements, ran from the clean face for up to 100 cycles. Residues can go on building up for thousands, so even a growth that isn't marked as still changing may later fall, or stop. By-products never return, one with a metal, Si or B but no C or H leaves no faster than its vapour pressure in that functional allows (where it isn't also a reactant, and the calculated solids and 100 Pa of O2 can make it up; RPBE's is often many powers of ten above the others', and can give false etching), and the face keeps its structure. In a cycle, residues stay on top and block the face, and a solid that their chemical potentials favour is only noted. The precursor was also run by itself, on the steps that all its cycles on this face share, and once more with its metal's carbides, nitrides, oxides and phosphides free to grow and one atomic layer of the film within reach. Any carbon of its own can also become graphite, with no barrier, in a third such run, and in no other. In those three its own O, and its N except on a nitride, are crowded as its other fragments are. No other solid has a surface of its own, so the model can miss the growth of an oxide that ends a real window. The cycles ended sooner only where they repeated exactly, or were very slow to integrate. Any others are marked as still changing if their deposit varied by over 5% plus 0.005 atoms a nm² in the last 30, unless they swing. A swing's mean can depend on the time steps. The metal and each calculated compound of the film's two elements can grow, with no barrier to nucleation or to mixing, though a bare metal atom reaches a compound only through its pure solid, and one atomic layer of the earlier film can react in each cycle, or in the whole of a reactant's run by itself. Many windows rest on that depth. Bare foreign adatoms that are under 1e-20 a site name no solid, unless the face also holds islands of them, or bare carbon chains.", "crowding": "A fragment's binding weakens as in DFT's layers of it, or of one with the same two or more atoms other than H, and steeply beyond the densest, which a small cell can make too sharp for a large ligand. Any other, and NH3, is raised by the layer's spreading pressure times its van der Waals footprint, and if it's volatile by at most its binding. Any attraction in DFT's layers is left out, unless single atoms gather into islands. A gas with a calculated vapour pressure counts as volatile above 1e-4 Pa, a sharp switch that can itself start or stop the growth. Only this cycle's own layers lend their curves, so another cycle on this face may crowd the same fragment differently. A molecule that may lie on top of the layer takes almost no room, so one that evaporates slowly can pile up past a layer. A metal complex's saddle is raised as its reactants are, and any other by the mean of its two sides. There are no hydrogen bonds between unlike species, so NH3 and H2O are hindered too much. In 5678 of our rev-vdW-DF2 calculations of a fragment or a saddle in a layer of another, made after this rule was chosen, the mean rise was 0.52 eV, and 0.80 eV by this rule, whose mean error was 0.50 eV (77% of the rises' mean size). 40% of those layers were of O, CO, Cl or F, and 75% on pure metals. A full layer can jam, since a step's products need their whole size in it, which can give a false lack of growth. Growth can be very sensitive to those sizes: making one residue 7% smaller cut one cycle's a hundredfold, and giving fragments that differ only in H their own sizes, in place of one, moved some onsets by over 200 K, in several functionals alike. The model also assumes that H crowds only H, that bare metal atoms crowd only each other, that a co-reactant's own O, N, halogen, Si, B, Al or Zn species crowd only each other (but for O beside a halide or oxide precursor), and that all the rest crowd each other. In DFT's layers those groups do crowd each other. The assumption stands in for a real layer's defects and for reactions on top of it, so the groups' amounts can add up to more than a real face holds. One further run has a single group. Where a layer was calculated in two cells, and its lone fragment binds more strongly in the wider one than in the narrower, that gain is left out, as is any smaller repulsion."}, "checks_against_measurements": ["This model missed our pass mark against published processes (70% of each outcome right, and temperatures within 50 K, better than guessing their median and 75% in order). So did an earlier version, whose cases guided its changes. It ran at its own doses, on flat faces, and is fitted to no case, but wasn't built blind to any. Growth counted, self-limited or not, at any temperature that the paper tried, unless one foreign solid stayed favoured. The figures are rev-vdW-DF2's. Its new cases are too few for a pass. Of 6 processes that grew the metal, it grew it in 3, but all of those are just old cases with one more dose. In 6 that grew an oxide or a nitride, it grew no metal, but nothing else either. For 7 precursors, its temperatures of decomposition were a mean 219 K from the published ones (42% of the absolute temperature; +162 K with its sign), or 120 K (23%; +40 K) if their carbon can become graphite, against 85 K for guessing their median. Many of the published ones are only upper bounds, and one is disputed. On the old cases, which are no test of the changes, it grew the metal in 19 of the 24 that did (RPBE in 4, and rev-vdW-DF2 in 2 if every adsorbate crowds every other), and wrongly in 3 of the 11 that didn't. It was off by 78 K (16%; +58 K) in 18 lowest reported temperatures of growth, against 47 K for guessing, and by 267 K (50%; +255 K) in 8 of decomposition, or 126 K (24%; +37 K) with graphite, against 86 K. Temperatures outside 50 to 650 °C count as those ends, and without graphite 9 of the 15 precursors didn't decompose below 650 °C. Most of the processes that grew the metal burn the ligands of Ru, Rh or Ir, and none confirms the model's growth from a chloride, or of a silicide or an aluminide.", "The model also missed our pass mark on published processes for Co, Cu, Ni, Pt, W and four nitrides, with no silicide or aluminide among them. They were listed beforehand, but the model was then changed after runs on closely related cycles, and a few weren't calculated. In rev-vdW-DF2 it grew the metal in 13 of 15 that did (7 if every adsorbate crowds every other, and 4 in RPBE), though two of those were only a Cu precursor's own decomposition. The count stayed at 13 until more of nitrogen's steps were added, which made it 14, but that came after these results had been seen, so the gain is no test. It grew the metal in just 2 of 12 more that had been set aside as poorer tests. It grew a conducting nitride in 2 of 10 that did, and only from 450 °C. Of 28 that gave an oxide, another nitride or nothing, it wrongly grew the conductor in 11 (4 with that crowding), and nothing in 14. With O₂ or O₃ as the only co-reactant, all 12 processes of Co, Cu, Ni and W really gave oxides, but it gave the metal in 7. It was off by a mean 122 K (23% of the absolute temperature; +89 K with its sign) in 11 lowest reported temperatures of growth, most of all on the nitrides, against 79 K for guessing their median. In 11 temperatures of decomposition, many only bounds and none on Cu or Ni, it was off by 264 K (51%; +264 K), or 135 K (26%; +84 K) with graphite, against 66 K. Those figures count as 650 °C the 2 that didn't grow below that, and the 7 that didn't decompose (1 with graphite).", "Against the tabulated enthalpies of 26 whole reactions of 12 precursors (halides, carbonyls and RuO₄), for each molecule of precursor, the mean absolute error was 1.57 eV (47% of the mean size) in rev-vdW-DF2, 1.59 (47%) in r²SCAN+rVV10, 1.94 (57%) in optB88-vdW and 1.76 (52%) in RPBE. Every one was too far uphill in every method, so the methods' spread doesn't show this error. VASP repeated three of them in all but RPBE, and was a further 0.05 to 0.36 eV uphill (2% to 13% of the error). In rev-vdW-DF2, 93 differences between them of over 0.3 eV (5.1 on average) were 15% off, and 95% had the right sign. So rev-vdW-DF2 missed our pass mark (0.5 eV and 15%). For 3 that burn two precursors' ligands, the mean absolute error was 5.53 eV (8.9% of the mean size) in rev-vdW-DF2, 4.46 (7.1%) in r²SCAN+rVV10, 5.67 (9.1%) in optB88-vdW and 4.88 (7.8%) in RPBE. So rev-vdW-DF2 missed our pass mark (the same).", "Against 15 barriers of small molecules on Ru, Rh, Ir and NiAl, derived from measurements (three are those of functionals that match molecular beams, one of them RPBE), the mean absolute error was 0.41 eV (46% of the mean size) in rev-vdW-DF2, 0.50 (55%) in r²SCAN+rVV10, 0.35 (39%) in optB88-vdW and 0.16 (18%) in RPBE. On average rev-vdW-DF2 put the 7 from the gas 0.56 eV (77%) too low, the 5 splittings on the surface 0.29 eV (31%) too low and the 3 recombinations 0.28 eV (22%) too high. In rev-vdW-DF2, 29 differences between them of over 0.2 eV (0.87 on average) were 58% off, and 86% had the right sign. So rev-vdW-DF2 missed our pass mark (0.2 eV and 25%, with differences under 50% off and 85% right in sign). RPBE met it. Trends between faces are barely tested. No measured case had a halogen, a precursor or a large ligand, or was on Mo or a silicide.", "Against 9 binding energies of H, O and small molecules on Ru, Rh and Ir, derived from measurements, the mean absolute error was 0.33 eV (29% of the mean size) in rev-vdW-DF2, 0.49 (43%) in r²SCAN+rVV10, 0.33 (29%) in optB88-vdW and 0.29 (25%) in RPBE. In rev-vdW-DF2, all of them were too strong. RPBE's error is mostly that of NH₃ and two alkanes, which it binds too weakly or not at all. In rev-vdW-DF2, 7 differences between them of over 0.2 eV (0.61 on average) were 25% off, and 100% had the right sign. So rev-vdW-DF2 missed our pass mark (0.2 eV and 25%, with differences under 50% off and 85% right in sign). Trends between faces are barely tested. No measured case had a halogen, a precursor or a large ligand, or was on Mo or a compound."], "this_network": {"fragments": 122, "steps": {"with a saddle": 231, "with no saddle on their lowest proposed path": 5, "with an estimated top": 9, "left out for want of a value": 1}, "layers": 14, "left_out": ["Mo((CH3)3CN)2(N(CH3)2)(NH3)* → Mo((CH3)3CN)2(HN(CH3)2)(NH2)*"]}, "how_steps_are_given": "Each functional's list is the reaction energy and the barrier (electronic, in eV), and log10 of the rate constant per second at 200, 300 and 400 °C. All are for the bare face, and count from reactants that lie apart, so crowding changes them. A rate is the constant times each reactant's coverage, and a landing's is for one site at its dose's pressure. The bonds and the prefactor are rev-vdW-DF2's, and the prefactor goes with the electronic barrier at 300 °C. The lists of fastest steps rank only scissions, chosen transfers and desorption, and not additions or most other reverse steps, which may be faster.", "cycle": {"simulation": "rev-vdW-DF2's at 425 °C", "outcome": "self-limited growth, off the film's composition", "its last cycle's balance for each Mo atom, to two figures, without traces but with side reactions, which an endless supply of gas can make huge": "Mo((CH3)3CN)2(N(CH3)2)2(g) + 210 N2H4(g) → MoN(s) + 1.9 CH3C(CH2)CH3(g) + 4.4 HCN(g) + 430 H2(g) + 210 N2(g)", "route": "One closed route along that cycle's net flows, for one unit of MoN. Others run beside it, so its net reaction needn't be the balance.", "net": {"reaction": "Mo((CH3)3CN)2(N(CH3)2)2(g) + N2H4(g) → MoN(s) + 2 CH3C(CH2)CH3(g) + 4 HCN(g) + 7 H2(g) + 1/2 N2(g)", "electronic energy, and free energy at 200, 300 and 400 °C with each gas at 1 bar, in eV": {"rev-vdW-DF2": [7.56, -2.0, -3.59, -5.19], "r²SCAN+rVV10": [8.51, -1.05, -2.64, -4.24], "optB88-vdW": [7.32, -2.25, -3.83, -5.44], "RPBE": [6.32, -3.24, -4.83, -6.43]}, "agreement": "The functionals agree on the sign at 300 °C, where they differ by up to 2.19 eV, or 59% of its mean size."}, "doses": [{"dose": "Mo((CH3)3CN)2(N(CH3)2)2", "sum": "Mo((CH3)3CN)2(N(CH3)2)2(g) + 2 CN* → MoN(s) + 2 CH3C(CH2)CH3(g) + 4 HCN(g) + 5 H2(g) + 2 C* + N*", "steps": [{"step": "Mo((CH3)3CN)2(N(CH3)2)2(g) → Mo((CH3)3CN)2(N(CH3)2)2*", "rev-vdW-DF2": [-5.46, 0.0, 3.7, 3.6, 3.6], "r²SCAN+rVV10": [-6.24, 0.0, 3.7, 3.6, 3.6], "optB88-vdW": [-5.58, 0.0, 3.7, 3.6, 3.6], "RPBE": [-0.86, 0.0, 0.8, -0.7, -1.7]}, {"step": "Mo((CH3)3CN)2(N(CH3)2)2* → Mo((CH3)3CN)2(N(CH3)2)* + N(CH3)2*", "rev-vdW-DF2": [-0.13, 0.8, 5.7, 7.1, 8.1], "r²SCAN+rVV10": [-0.08, 0.83, 5.4, 6.8, 7.9], "optB88-vdW": [-0.1, 0.78, 5.9, 7.3, 8.2], "RPBE": [-0.64, 0.58, 8.0, 9.0, 9.7], "bonds_at_the_saddle": "Mo–N 3.65 Å", "log10_prefactor": 14.1}, {"step": "N(CH3)2* → CH3NCH2* + H*", "times": "2", "rev-vdW-DF2": [-0.66, 0.49, 8.9, 9.6, 10.0], "r²SCAN+rVV10": [-0.59, 0.54, 8.4, 9.1, 9.7], "optB88-vdW": [-0.51, 0.58, 8.0, 8.8, 9.3], "RPBE": [-0.36, 0.7, 6.7, 7.7, 8.4], "bonds_at_the_saddle": "C–H 1.48 Å", "log10_prefactor": 13.9}, {"step": "CH3NCH2* → CH3NCH* + H*", "times": "2", "rev-vdW-DF2": [-0.07, 0.37, 10.1, 10.6, 11.0], "r²SCAN+rVV10": [-0.01, 0.39, 9.8, 10.4, 10.8], "optB88-vdW": [-0.01, 0.38, 9.9, 10.5, 10.9], "RPBE": [0.0, 0.38, 9.9, 10.5, 10.9], "bonds_at_the_saddle": "C–H 1.74 Å", "log10_prefactor": 13.9}, {"step": "CH3NCH* → CH3NC* + H*", "times": "2", "rev-vdW-DF2": [0.0, 0.5, 9.0, 9.7, 10.3], "r²SCAN+rVV10": [0.07, 0.52, 8.8, 9.6, 10.2], "optB88-vdW": [0.11, 0.57, 8.2, 9.1, 9.8], "RPBE": [0.01, 0.49, 9.1, 9.8, 10.4], "bonds_at_the_saddle": "C–H 1.54 Å", "log10_prefactor": 14.2}, {"step": "CH3NC* → CN* + CH3*", "times": "2", "rev-vdW-DF2": [-0.23, 1.33, -0.1, 2.2, 3.9], "r²SCAN+rVV10": [-0.41, 1.33, -0.1, 2.2, 3.9], "optB88-vdW": [-0.26, 1.29, 0.3, 2.5, 4.1], "RPBE": [-0.08, 1.48, -1.6, 0.9, 2.8], "bonds_at_the_saddle": "N–C 1.95 Å", "log10_prefactor": 13.9}, {"step": "CH3* → CH2* + H*", "times": "2", "rev-vdW-DF2": [-0.22, 0.64, 7.4, 8.4, 9.1], "r²SCAN+rVV10": [-0.15, 0.72, 6.7, 7.8, 8.6], "optB88-vdW": [-0.08, 0.7, 6.9, 8.0, 8.7], "RPBE": [0.0, 0.76, 6.2, 7.4, 8.3], "bonds_at_the_saddle": "C–H 1.70 Å", "log10_prefactor": 14.1}, {"step": "CH2* → CH* + H*", "times": "2", "rev-vdW-DF2": [-0.59, 0.08, 12.5, 12.6, 12.6], "r²SCAN+rVV10": [-0.54, 0.08, 12.5, 12.6, 12.6], "optB88-vdW": [-0.54, 0.1, 12.3, 12.4, 12.5], "RPBE": [-0.53, 0.08, 12.5, 12.5, 12.6], "bonds_at_the_saddle": "C–H 1.48 Å", "log10_prefactor": 13.3}, {"step": "CH* → C* + H*", "times": "2", "rev-vdW-DF2": [-0.25, 0.51, 8.4, 9.2, 9.8], "r²SCAN+rVV10": [-0.2, 0.53, 8.3, 9.1, 9.7], "optB88-vdW": [-0.16, 0.57, 7.8, 8.7, 9.3], "RPBE": [-0.09, 0.61, 7.4, 8.4, 9.1], "bonds_at_the_saddle": "C–H 1.51 Å", "log10_prefactor": 13.8}, {"step": "CN* + H* → HCN*", "times": "4", "rev-vdW-DF2": [0.22, 0.49, 7.1, 8.1, 8.7], "r²SCAN+rVV10": [0.22, 0.46, 7.4, 8.3, 9.0], "optB88-vdW": [0.14, 0.46, 7.4, 8.3, 9.0], "RPBE": [0.16, 0.44, 7.6, 8.5, 9.1], "bonds_at_the_saddle": "C–H 1.55 Å", "log10_prefactor": 12.4}, {"step": "HCN* → HCN(g)", "times": "4", "rev-vdW-DF2": [2.39, 2.39, -8.5, -4.1, -1.0], "r²SCAN+rVV10": [2.56, 2.56, -10.2, -5.5, -2.2], "optB88-vdW": [2.3, 2.3, -7.4, -3.2, -0.3], "RPBE": [1.51, 1.51, 0.9, 3.7, 5.6], "log10_prefactor": 17.0}, {"step": "2 H* → H2*", "times": "5", "rev-vdW-DF2": [0.37, 0.56, 6.6, 7.8, 8.6], "r²SCAN+rVV10": [0.29, 0.45, 7.8, 8.8, 9.4], "optB88-vdW": [0.26, 0.44, 7.8, 8.8, 9.4], "RPBE": [0.26, 0.42, 8.0, 8.9, 9.6], "bonds_at_the_saddle": "H–H 1.35 Å", "log10_prefactor": 12.7}, {"step": "H2* → H2(g)", "times": "5", "rev-vdW-DF2": [0.58, 0.58, 9.6, 10.5, 11.2], "r²SCAN+rVV10": [0.69, 0.69, 8.4, 9.5, 10.3], "optB88-vdW": [0.55, 0.55, 9.9, 10.7, 11.3], "RPBE": [0.33, 0.33, 12.3, 12.7, 13.0], "log10_prefactor": 15.6}, {"step": "Mo((CH3)3CN)2(N(CH3)2)N* → Mo((CH3)3CN)2N* + N(CH3)2*", "rev-vdW-DF2": [0.41, 0.74, 5.9, 7.3, 8.2], "r²SCAN+rVV10": [0.44, 0.77, 5.6, 7.0, 8.0], "optB88-vdW": [0.48, 0.74, 6.0, 7.3, 8.2], "RPBE": [0.13, 0.57, 7.7, 8.7, 9.5], "bonds_at_the_saddle": "Mo–N 3.43 Å", "log10_prefactor": 13.8}, {"step": "Mo((CH3)3CN)2N* → Mo((CH3)3CN)2* + N*", "rev-vdW-DF2": [-0.68, 0.75, 5.7, 7.1, 8.1], "r²SCAN+rVV10": [-0.54, 0.81, 5.1, 6.6, 7.7], "optB88-vdW": [-0.64, 0.62, 7.2, 8.3, 9.1], "RPBE": [-0.59, 0.49, 8.5, 9.4, 10.1], "bonds_at_the_saddle": "Mo–N 3.31 Å", "log10_prefactor": 13.7}, {"step": "Mo((CH3)3CN)2* → Mo(CH3C(CH2)(CH3)N)((CH3)3CN)* + H*", "rev-vdW-DF2": [0.0, 0.84, 5.1, 6.4, 7.4], "r²SCAN+rVV10": [0.04, 0.93, 4.2, 5.6, 6.7], "optB88-vdW": [0.06, 0.9, 4.5, 5.9, 6.9], "RPBE": [0.2, 1.0, 3.5, 5.1, 6.2], "bonds_at_the_saddle": "C–H 1.61 Å", "log10_prefactor": 13.8}, {"step": "Mo(CH3C(CH2)(CH3)N)((CH3)3CN)* → Mo((CH3)3CN)* + CH3C(CH2)(CH3)N*", "rev-vdW-DF2": [1.12, 1.52, -2.9, -0.2, 1.8], "r²SCAN+rVV10": [1.35, 1.64, -4.2, -1.2, 1.0], "optB88-vdW": [1.19, 1.55, -3.2, -0.4, 1.6], "RPBE": [1.27, 1.7, -4.9, -1.7, 0.5], "bonds_at_the_saddle": "Mo–N 2.79 Å", "log10_prefactor": 13.2}, {"step": "Mo((CH3)3CN)* → Mo(CH3C(CH2)(CH3)N)* + H*", "rev-vdW-DF2": [0.04, 0.85, 4.7, 6.0, 7.0], "r²SCAN+rVV10": [0.05, 0.92, 3.9, 5.4, 6.4], "optB88-vdW": [0.1, 0.91, 4.1, 5.5, 6.5], "RPBE": [0.31, 1.07, 2.4, 4.1, 5.3], "bonds_at_the_saddle": "C–H 1.60 Å", "log10_prefactor": 13.5}, {"step": "Mo(CH3C(CH2)(CH3)N)* → Mo* + CH3C(CH2)(CH3)N*", "rev-vdW-DF2": [0.23, 1.02, 2.3, 4.2, 5.5], "r²SCAN+rVV10": [0.43, 1.08, 1.6, 3.7, 5.1], "optB88-vdW": [0.26, 0.96, 2.9, 4.7, 5.9], "RPBE": [0.43, 0.86, 3.9, 5.5, 6.7], "bonds_at_the_saddle": "Mo–N 2.79 Å", "log10_prefactor": 13.1}, {"step": "CH3C(CH2)(CH3)N* → CH3C(CH2)CH3* + N*", "times": "2", "rev-vdW-DF2": [-0.37, 0.82, 5.5, 7.0, 8.1], "r²SCAN+rVV10": [-0.46, 0.89, 4.8, 6.5, 7.6], "optB88-vdW": [-0.38, 0.78, 6.0, 7.4, 8.4], "RPBE": [-0.25, 0.74, 6.4, 7.7, 8.7], "bonds_at_the_saddle": "C–N 2.22 Å", "log10_prefactor": 14.3}, {"step": "Mo((CH3)3CN)2(N(CH3)2)* + N* → Mo((CH3)3CN)2(N(CH3)2)N*", "rev-vdW-DF2": [0.17, 1.15, 0.3, 2.4, 3.9], "r²SCAN+rVV10": [-0.02, 1.0, 1.8, 3.7, 5.0], "optB88-vdW": [0.1, 1.04, 1.4, 3.3, 4.7], "RPBE": [0.18, 1.0, 1.8, 3.7, 5.0], "bonds_at_the_saddle": "Mo–N 3.30 Å", "log10_prefactor": 12.5}, {"step": "CH3C(CH2)CH3* → CH3C(CH2)CH3(g)", "times": "2", "rev-vdW-DF2": [1.43, 1.43, 2.5, 5.1, 6.9], "r²SCAN+rVV10": [1.68, 1.68, -0.2, 2.9, 5.0], "optB88-vdW": [1.44, 1.44, 2.4, 5.0, 6.8], "RPBE": [0.12, 0.12, 13.0, 13.1, 13.1], "log10_prefactor": 17.7}, {"step": "Mo* → Mo(s)", "reaction_energy_eV": {"rev-vdW-DF2": -2.04, "r²SCAN+rVV10": -2.27, "optB88-vdW": -1.96, "RPBE": -2.14}}, {"step": "Mo(s) + N* → MoN(s)", "reaction_energy_eV": {"rev-vdW-DF2": 0.16, "r²SCAN+rVV10": 0.14, "optB88-vdW": 0.13, "RPBE": 0.36}}]}, {"dose": "N2H4", "sum": "N2H4(g) + 2 C* + N* → 2 H2(g) + 1/2 N2(g) + 2 CN*", "steps": [{"step": "N2H4(g) → N2H4*", "rev-vdW-DF2": [-1.81, 0.0, 5.2, 5.1, 5.1], "r²SCAN+rVV10": [-1.91, 0.0, 5.2, 5.1, 5.1], "optB88-vdW": [-1.79, 0.0, 5.2, 5.1, 5.1], "RPBE": [-0.84, 0.0, 5.2, 5.1, 5.1]}, {"step": "N2H4* → 2 NH2*", "rev-vdW-DF2": [-2.21, 0.25, 11.4, 11.8, 12.1], "r²SCAN+rVV10": [-2.37, 0.31, 10.8, 11.2, 11.6], "optB88-vdW": [-2.28, 0.21, 11.9, 12.2, 12.4], "RPBE": [-2.16, 0.24, 11.6, 11.9, 12.2], "bonds_at_the_saddle": "N–N 1.76 Å", "log10_prefactor": 14.0}, {"step": "NH2* + C* → CNH2*", "times": "2", "rev-vdW-DF2": [0.89, 1.48, -2.3, 0.5, 2.4], "r²SCAN+rVV10": [0.96, 1.55, -3.0, -0.1, 1.8], "optB88-vdW": [0.92, 1.49, -2.4, 0.3, 2.2], "RPBE": [0.81, 1.37, -1.2, 1.4, 3.1], "bonds_at_the_saddle": "C–N 2.00 Å", "log10_prefactor": 13.4}, {"step": "CNH2* → CNH* + H*", "times": "2", "rev-vdW-DF2": [0.0, 1.33, 1.0, 3.2, 4.8], "r²SCAN+rVV10": [0.02, 1.36, 0.7, 3.0, 4.5], "optB88-vdW": [0.04, 1.33, 1.0, 3.2, 4.8], "RPBE": [0.13, 1.29, 1.4, 3.6, 5.0], "bonds_at_the_saddle": "N–H 1.52 Å", "log10_prefactor": 14.9}, {"step": "CNH* → CN* + H*", "times": "2", "rev-vdW-DF2": [-0.26, 0.84, 5.7, 7.0, 8.0], "r²SCAN+rVV10": [-0.29, 0.85, 5.6, 7.0, 7.9], "optB88-vdW": [-0.24, 0.83, 5.7, 7.1, 8.0], "RPBE": [-0.19, 0.85, 5.5, 6.9, 7.9], "bonds_at_the_saddle": "N–H 1.50 Å", "log10_prefactor": 14.4}, {"step": "2 H* → H2*", "times": "2", "values": "as above"}, {"step": "H2* → H2(g)", "times": "2", "values": "as above"}, {"step": "2 N* → N2*", "times": "1/2", "rev-vdW-DF2": [1.16, 2.63, -15.4, -10.5, -7.1], "r²SCAN+rVV10": [1.11, 2.58, -14.9, -10.0, -6.7], "optB88-vdW": [1.17, 2.56, -14.7, -9.9, -6.6], "RPBE": [1.05, 2.5, -14.0, -9.3, -6.1], "bonds_at_the_saddle": "N–N 2.15 Å", "log10_prefactor": 12.6}, {"step": "N2* → N2(g)", "times": "1/2", "rev-vdW-DF2": [1.45, 1.45, 1.8, 4.4, 6.2], "r²SCAN+rVV10": [1.52, 1.52, 1.1, 3.8, 5.7], "optB88-vdW": [1.38, 1.38, 2.6, 5.0, 6.8], "RPBE": [0.55, 0.55, 11.4, 12.3, 12.9], "log10_prefactor": 17.1}]}]}, "competing_reactions": {"fastest_steps_of_each_reactant_and_ligand": {"Mo((CH3)3CN)2(N(CH3)2)2*": [{"step": "Mo((CH3)3CN)2(N(CH3)2)2* → Mo((CH3)3CN)2(N(CH3)2)* + N(CH3)2*", "values": "as above"}, {"step": "Mo((CH3)3CN)2(N(CH3)2)2* → Mo(CH3C(CH2)(CH3)N)((CH3)3CN)(N(CH3)2)2* + H*", "rev-vdW-DF2": [-0.19, 0.73, 5.7, 6.8, 7.6], "r²SCAN+rVV10": [-0.18, 0.77, 5.2, 6.4, 7.2], "optB88-vdW": [-0.13, 0.82, 4.8, 6.0, 6.9], "RPBE": [0.02, 0.96, 3.2, 4.7, 5.8], "bonds_at_the_saddle": "C–H 1.55 Å", "log10_prefactor": 13.2}, {"step": "Mo((CH3)3CN)2(N(CH3)2)2* → Mo((CH3)3CN)2(CH3NCH2)(N(CH3)2)* + H*", "rev-vdW-DF2": [-0.1, 0.81, 5.5, 6.7, 7.6], "r²SCAN+rVV10": [-0.1, 0.85, 5.0, 6.4, 7.3], "optB88-vdW": [-0.02, 0.89, 4.6, 6.0, 7.0], "RPBE": [0.1, 0.98, 3.6, 5.2, 6.3], "bonds_at_the_saddle": "C–H 1.64 Å", "log10_prefactor": 13.8}, {"step": "Mo((CH3)3CN)2(N(CH3)2)2* → Mo((CH3)3CN)2(N(CH3)2)2(g)", "rev-vdW-DF2": [5.46, 5.46, -33.1, -23.0, -15.9], "r²SCAN+rVV10": [6.24, 6.24, -41.4, -29.8, -21.8], "optB88-vdW": [5.58, 5.58, -34.4, -24.1, -16.9], "RPBE": [0.86, 0.86, 13.0, 13.1, 13.1], "log10_prefactor": 25.0}], "N2H4*": [{"step": "N(CH3)2* + N2H4* → HN(CH3)2* + NH2NH*", "rev-vdW-DF2": [-0.59, 0.0, 13.0, 13.1, 13.1], "r²SCAN+rVV10": [-0.6, 0.0, 13.0, 13.1, 13.1], "optB88-vdW": [-0.62, 0.0, 13.0, 13.1, 13.1], "RPBE": [-0.66, 0.0, 13.0, 13.1, 13.1], "bonds_at_the_saddle": "N–H 1.20 Å, N–H 1.44 Å", "log10_prefactor": 13.1}, {"step": "N2H4* → 2 NH2*", "values": "as above"}, {"step": "N2H4* → NH2NH* + H*", "rev-vdW-DF2": [-0.65, 0.57, 9.0, 9.7, 10.2], "r²SCAN+rVV10": [-0.67, 0.61, 8.6, 9.4, 10.0], "optB88-vdW": [-0.63, 0.61, 8.6, 9.4, 10.0], "RPBE": [-0.48, 0.67, 8.0, 8.9, 9.5], "bonds_at_the_saddle": "N–H 1.45 Å", "log10_prefactor": 14.7}, {"step": "N2H4* → N2H4(g)", "rev-vdW-DF2": [1.81, 1.81, -1.1, 2.0, 4.3], "r²SCAN+rVV10": [1.91, 1.91, -2.2, 1.2, 3.5], "optB88-vdW": [1.79, 1.79, -0.9, 2.2, 4.4], "RPBE": [0.84, 0.84, 9.3, 10.6, 11.6], "log10_prefactor": 18.0}], "(CH3)3CN*": [{"step": "(CH3)3CN* → CH3C(CH2)(CH3)N* + H*", "rev-vdW-DF2": [-0.08, 0.8, 5.5, 6.8, 7.7], "r²SCAN+rVV10": [-0.05, 0.85, 5.0, 6.3, 7.3], "optB88-vdW": [0.02, 0.88, 4.7, 6.1, 7.1], "RPBE": [0.13, 0.95, 3.9, 5.4, 6.5], "bonds_at_the_saddle": "C–H 1.50 Å", "log10_prefactor": 13.8}], "N(CH3)2*": [{"step": "N(CH3)2* + N2H4* → HN(CH3)2* + NH2NH*", "values": "as above"}, {"step": "N(CH3)2* → CH3NCH2* + H*", "values": "as above"}]}, "the_precursor_alone": {"about": "One dose and purge of the precursor on the clean face at 400 °C, in rev-vdW-DF2's simulation.", "gases_given_off_less_taken_up_per_nm2": {"H2(g)": 16, "CH3C(CH2)CH3(g)": 5.2, "HCN(g)": 5.2, "Mo((CH3)3CN)2(N(CH3)2)2(g)": -2.6}, "left_on_each_nm2": {"N*": 5.6, "C*": 5.2, "CN*": 0.071}, "one_of_its_routes": "Mo((CH3)3CN)2(N(CH3)2)2(g) → 1/2 Mo2N(s) + 2 CH3C(CH2)CH3(g) + 2 HCN(g) + 6 H2(g) + 2 C* + 3/2 N*", "steps": [{"step": "Mo((CH3)3CN)2(N(CH3)2)2(g) → Mo((CH3)3CN)2(N(CH3)2)2*", "values": "as above"}, {"step": "Mo((CH3)3CN)2(N(CH3)2)2* → Mo((CH3)3CN)2(N(CH3)2)* + N(CH3)2*", "values": "as above"}, {"step": "Mo((CH3)3CN)2(N(CH3)2)* → Mo((CH3)3CN)2* + N(CH3)2*", "rev-vdW-DF2": [-0.1, 0.7, 6.7, 7.9, 8.8], "r²SCAN+rVV10": [-0.11, 0.75, 6.2, 7.6, 8.5], "optB88-vdW": [-0.06, 0.66, 7.1, 8.3, 9.1], "RPBE": [-0.28, 0.59, 7.9, 8.9, 9.6], "bonds_at_the_saddle": "Mo–N 3.39 Å", "log10_prefactor": 14.1}, {"step": "Mo((CH3)3CN)2* → Mo(CH3C(CH2)(CH3)N)((CH3)3CN)* + H*", "values": "as above"}, {"step": "Mo(CH3C(CH2)(CH3)N)((CH3)3CN)* → Mo((CH3)3CN)* + CH3C(CH2)(CH3)N*", "values": "as above"}, {"step": "Mo((CH3)3CN)* → Mo(CH3C(CH2)(CH3)N)* + H*", "values": "as above"}, {"step": "Mo(CH3C(CH2)(CH3)N)* → Mo* + CH3C(CH2)(CH3)N*", "values": "as above"}, {"step": "CH3C(CH2)(CH3)N* → CH3C(CH2)CH3* + N*", "times": "2", "values": "as above"}, {"step": "CH3C(CH2)CH3* → CH3C(CH2)CH3(g)", "times": "2", "values": "as above"}, {"step": "N(CH3)2* → CH3NCH2* + H*", "times": "2", "values": "as above"}, {"step": "CH3NCH2* → CH3NCH* + H*", "times": "2", "values": "as above"}, {"step": "CH3NCH* → CH3NC* + H*", "times": "2", "values": "as above"}, {"step": "CH3NC* → CN* + CH3*", "times": "2", "values": "as above"}, {"step": "CH3* → CH2* + H*", "times": "2", "values": "as above"}, {"step": "CH2* → CH* + H*", "times": "2", "values": "as above"}, {"step": "CH* → C* + H*", "times": "2", "values": "as above"}, {"step": "CN* + H* → HCN*", "times": "2", "values": "as above"}, {"step": "HCN* → HCN(g)", "times": "2", "values": "as above"}, {"step": "2 H* → H2*", "times": "6", "values": "as above"}, {"step": "H2* → H2(g)", "times": "6", "values": "as above"}, {"step": "Mo* → Mo(s)", "values": "as above"}, {"step": "2 Mo(s) + N* → Mo2N(s)", "times": "1/2", "reaction_energy_eV": {"rev-vdW-DF2": 0.17, "r²SCAN+rVV10": 0.2, "optB88-vdW": 0.15, "RPBE": 0.36}}]}, "by_thermodynamics": {"about": "Each reactant's most favourable overall reaction by itself or with the film, whatever its rate, among the calculated solids and this network's gases, by rev-vdW-DF2's free energy at 300 °C.", "Mo((CH3)3CN)2(N(CH3)2)2": {"reaction": "27 Mo2N(s) + Mo((CH3)3CN)2(N(CH3)2)2(g) → 12 Mo2C(s) + 31 MoN(s) + 15 H2(g)", "electronic energy, and free energy at 200, 300 and 400 °C with each gas at 1 bar, in eV": {"rev-vdW-DF2": [-6.2, -15.53, -16.76, -17.99], "r²SCAN+rVV10": [-5.77, -15.1, -16.34, -17.57], "optB88-vdW": [-5.97, -15.3, -16.53, -17.77], "RPBE": [-1.0, -10.33, -11.56, -12.79]}, "agreement": "The functionals agree on the sign at 300 °C, where they differ by up to 5.20 eV, or 34% of its mean size."}, "N2H4": {"reaction": "2 Mo2N(s) + N2H4(g) → 4 MoN(s) + 2 H2(g)", "electronic energy, and free energy at 200, 300 and 400 °C with each gas at 1 bar, in eV": {"rev-vdW-DF2": [-2.5, -3.19, -3.23, -3.28], "r²SCAN+rVV10": [-2.53, -3.21, -3.26, -3.31], "optB88-vdW": [-2.67, -3.35, -3.4, -3.44], "RPBE": [-1.3, -1.98, -2.02, -2.07]}, "agreement": "The functionals agree on the sign at 300 °C, where they differ by up to 1.38 eV, or 46% of its mean size."}}, "decomposition_in_the_gas": {"method": "Single points in Gaussian bases in our DFT code, on PBE0-D3(BJ) structures, for the single steps that a search with the learned potential OrbMol-v2 found likeliest. Saddles have transition-state theory's rates, and bonds that break without one a ceiling, from rejoining at every collision. The rates are for 10 Pa of the vapour in 100 Pa of N2, and are forward ones alone, so less is lost where the products rejoin. Surfaces, chains and routes of several steps aren't counted, and can be far faster. Against 5 measured rates of silanes' and aluminium alkyls' eliminations at high pressure, the rates were off by a mean factor of 18.1 in ωB97M-V, 19.8 in PBE0-D3(BJ) and 86.0 in r²SCAN-D4. As free-energy barriers, in ωB97M-V, 8 differences between them of over 0.2 eV (0.68 on average) were 29% off, and 100% had the right sign. So ωB97M-V missed our pass mark (tenfold, with differences under 50% off and 85% right in sign). No transition metal's rate was checked, nor the slowing at low pressure. These rates aren't in the simulation.", "Mo((CH3)3CN)2(N(CH3)2)2": {"fastest_at_400_°C": "Mo((CH3)3CN)2(N(CH3)2)2 → Mo(CH3C(CH3)N)((CH3)3CN)(N(CH3)2)2 + CH3", "log10 of a ceiling on the calculated channels' forward rate per second at 200, 300 and 400 °C": {"ωB97M-V": [-6.4, -2.9, 0.1], "PBE0-D3(BJ)": [-5.2, -2.0, 0.5], "r²SCAN-D4": [-5.2, -1.6, 1.5], "ωB97M(2)": [-6.3, -3.0, -0.6]}}, "N2H4": {"fastest_at_400_°C": "N2H4 → 2 NH2", "doubts": ["The total lacks N2H4 → NHNH + H2, which has no rate but may be faster."], "log10 of a ceiling on the calculated channels' forward rate per second at 200, 300 and 400 °C": {"ωB97M-V": [-16.7, -11.6, -8.0], "PBE0-D3(BJ)": [-16.1, -11.1, -7.6], "r²SCAN-D4": [-13.5, -9.0, -5.9], "ωB97M(2)": [-16.8, -11.7, -8.1], "CCSD(T)": [-15.6, -10.7, -7.3]}}}}, "simulated_growth": {"about": "Simulated every 25 °C. Growth is the metal's atoms a nm² in the last cycle, and counts from 0.15. It's unlimited, as in chemical vapour deposition, if it's over 30 or if a dose of the precursor by itself still deposits over a quarter as much after 200 to 1,900 s of it, on the shared steps, which lack any traps or routes that this cycle's add. That deposit may then still be changing, by tenfold or more. What one reactant deposits otherwise is named at about that share, and etching is a net loss of the metal. Such rates assume an endless supply of gas. Self-limited growth needn't be saturated, since the cycle may clear the residues that stop a reactant by itself. A window is where growth is self-limited, the metal's share of the deposit is within 9 at.% of the film's, the precursor doesn't go on depositing with its residues, and no foreign solid is named. One is named only if it's favoured at the end of every dose (in unlimited growth, of the precursor's), among the elements and the incomplete set of compounds, nearly all binary, that were calculated. The face also has to hold over one atom a nm² of each of its foreign elements, even if only in whole ligands, so a solid may be favoured within a window too. Of several, the one that gains most for each of its atoms is named, though another may be more stable. Wherever growth passed those tests as self-limited, up to five cycles were also run with the precursor's dose 100 times as long, and likewise with that of any co-reactant with Al or Zn. The precursor's part of a deposit is its metal, and that co-reactant's is all the rest. Unless that part was then under 4.5 atoms a nm², or under 7.5 times the usual growth, whole runs followed with the dose 10 and 100 times as long, and one that swings gives its mean. A rise from one length to the next is steep if each usual dose's length adds over 0.15 atoms a nm², and over a quarter of the usual growth. Growth doesn't count as self-limited where that part passes 45 atoms a nm² (80 for the precursor on a metal, with a co-reactant of Si or B, or with one of Al or Zn where the precursor alone deposits under 0.15) with or after a steep rise, even if it then levels off. Where the hundredfold dose gave under 45, but over 13.5 and over 22.5 times the usual growth, a dose 1,000 times as long was run too, which counts only if its own rise is steep. All those runs start from the clean face, which a longer dose can poison sooner, so a rise can be missed. The amounts are given up to 400 °C, and not for the further runs. All four functionals put every checked deposition from a halide, a carbonyl or RuO4 too far uphill, by about half of its enthalpy's mean size, so a lack of growth, or etching, may be false even where they agree.", "doubt": "On a nitride the model has only some of the states through which a real cycle may run, and the metal has to lose its halogens and organic ligands before it joins the film. That can decide the outcome, so a lack of growth may be false. In rev-vdW-DF2 a deposit of another composition grows at 425 to 650 °C, which doesn't count as the film. At 425 °C the solids gain 1.0 N for each Mo. The precursor's carbon has no sink in the model's main runs, so any that stays shuts the face, and limits the growth by assumption. A lack of deposition by the precursor alone, or a window's upper end, is therefore no sign that it's stable. In the other limit, if its carbon can also become graphite with no barrier, which may be too easy, the precursor alone first goes on depositing at 425 °C in rev-vdW-DF2. Only bare C atoms and chains become graphite, so any other fragments can jam the face, and delay that by over 100 K. Near or below the simulated amounts of C* and N*, DFT's layers rebuild the face or react, so their saturation is unsure, and a real face may go on reacting.", "rev-vdW-DF2": {"outcomes": {"50 to 300 °C": "no growth of Mo2N, with solid C favoured", "325 to 400 °C": "no growth of Mo2N", "425 to 650 °C": "self-limited growth, off the film's composition"}, "°C": [100, 150, 200, 250, 300, 350, 400], "Mo in a cycle": [0, 0, 0, 0, 0, 0.0075, 0.14], "N in a cycle": [0, 0, 0, 0, 0, 0.0075, 0.14], "Mo from the precursor alone, with no sink for its carbon": [0, 0, 0, 0, 0.027, 0, 0], "Mo from the precursor alone, if its residues can form solids, and its carbon graphite, with no barrier": [0, 0, 0, 0, 0, 0.0085, 0.11], "C left in broken ligands by its first dose": [8.2, 8.1, 8.1, 8.1, 7.2, 5.0, 5.4], "at_400_°C_where_the_cycles_give_no_growth": {"left_on_each_nm2": {"N*": 11, "Mo((CH3)3CN)N*": 2.1, "CN*": 0.29, "C2*": 0.068}, "most_limiting_step": "2 N* → N2*, in the dose and purge of N2H4. Its barrier on the bare face is 2.63 eV. Made ten times faster both ways, it raises the growth a few cycles later from 0.14 to 0.74, the most of 45 tried that pile up no residue. Over the last 20 of 200 more cycles the mean growth is 0.74 with that haste, and 0.14 without."}}, "r²SCAN+rVV10": {"outcomes": {"50 to 350 °C": "no growth of Mo2N, with solid C favoured", "375 to 425 °C": "no growth of Mo2N", "450 to 650 °C": "self-limited growth, off the film's composition"}, "°C": [100, 150, 200, 250, 300, 350, 400], "Mo in a cycle": [0, 0, 0, 0, 0, 0, 0.018], "N in a cycle": [0, 0, 0, 0, 0, 0, 0.018], "Mo from the precursor alone, with no sink for its carbon": [0, 0, 0, 0, 0, 0.027, 0], "Mo from the precursor alone, if its residues can form solids, and its carbon graphite, with no barrier": [0, 0, 0, 0, 0, 0, 0.018], "C left in broken ligands by its first dose": [8.2, 8.3, 8.3, 8.3, 8.0, 6.3, 6.2], "at_400_°C_where_the_cycles_give_no_growth": {"left_on_each_nm2": {"N*": 11, "Mo((CH3)3CN)N*": 2.0, "CH2CC*": 0.42, "C2*": 0.29}, "most_limiting_step": "2 N* → N2*, in the dose and purge of N2H4. Its barrier on the bare face is 2.58 eV. Made ten times faster both ways, it raises the growth a few cycles later from 0.018 to 0.098, the most of 43 tried that pile up no residue. Over the last 20 of 200 more cycles the mean growth is 0.097 with that haste, and 0.018 without."}}, "optB88-vdW": {"outcomes": {"50 to 300 °C": "no growth of Mo2N, with solid C favoured", "325 to 400 °C": "no growth of Mo2N", "425 to 650 °C": "self-limited growth, off the film's composition"}, "°C": [100, 150, 200, 250, 300, 350, 400], "Mo in a cycle": [0, 0, 0, 0, 0, 0.0062, 0.1], "N in a cycle": [0, 0, 0, 0, 0, 0.0062, 0.1], "Mo from the precursor alone, with no sink for its carbon": [0, 0, 0, 0, 0.015, 0, 0], "Mo from the precursor alone, if its residues can form solids, and its carbon graphite, with no barrier": [0, 0, 0, 0, 0, 0.007, 0.084], "C left in broken ligands by its first dose": [8.1, 8.1, 8.1, 7.9, 6.3, 5.2, 5.5], "at_400_°C_where_the_cycles_give_no_growth": {"left_on_each_nm2": {"N*": 11, "Mo((CH3)3CN)N*": 2.2, "CN*": 0.2, "C2*": 0.099}, "most_limiting_step": "2 N* → N2*, in the dose and purge of N2H4. Its barrier on the bare face is 2.56 eV. Made ten times faster both ways, it raises the growth a few cycles later from 0.1 to 0.53, the most of 39 tried that pile up no residue. Over the last 20 of 200 more cycles the mean growth is 0.53 with that haste, and 0.1 without."}}, "RPBE": {"outcomes": {"50 to 650 °C": "no growth of Mo2N"}, "°C": [100, 150, 200, 250, 300, 350, 400], "Mo in a cycle": [0, 0, 0, 0, 0, 0, 0], "N in a cycle": [0, 0, 0, 0, 0, 0, 0], "Mo from the precursor alone, with no sink for its carbon": [0, 0, 0, 0, 0, 0, 0], "Mo from the precursor alone, if its residues can form solids, and its carbon graphite, with no barrier": [0, 0, 0, 0, 0, 0, 0], "C left in broken ligands by its first dose": [0.15, 0.044, 0.017, 0.0078, 0, 0, 0], "at_400_°C_where_the_cycles_give_no_growth": {"left_on_each_nm2": {"N*": 11}, "most_limiting_step": "Mo((CH3)3CN)2(N(CH3)2)2* → Mo((CH3)3CN)2(N(CH3)2)* + N(CH3)2*, in the dose and purge of Mo((CH3)3CN)2(N(CH3)2)2. Its barrier on the bare face is 0.58 eV. Made ten times faster both ways, it raises the growth a few cycles later from 0.00021 to 0.002, the most of 38 tried that pile up no residue. Over the last 20 of 200 more cycles the mean growth is 0.0017 with that haste, and 0.00021 without."}}, "rev-vdW-DF2, if every adsorbate crowds every other": {"50 to 300 °C": "no growth of Mo2N, with solid C favoured", "325 to 575 °C": "no growth of Mo2N", "600 to 650 °C": "self-limited growth, off the film's composition"}}, "one_simulated_cycle": {"about": "Cycle 22 of rev-vdW-DF2's simulation at 425 °C, on each nm². Only the largest amounts are given.", "doses": [{"dose": "Mo((CH3)3CN)2(N(CH3)2)2", "gases_given_off_less_taken_up": {"H2(g)": 2.2, "HCN(g)": 2.0, "CH3C(CH2)CH3(g)": 0.79, "Mo((CH3)3CN)2(N(CH3)2)2(g)": -0.47, "N2(g)": 0.16}, "left_after_its_purge": {"N*": 11, "Mo((CH3)3CN)N*": 1.7, "C*": 1.1, "C2*": 0.11}, "change_in_solids": {"MoN(s)": 0.33}}, {"dose": "N2H4", "gases_given_off_less_taken_up": {"H2(g)": 200, "N2H4(g)": -99, "N2(g)": 98, "HCN(g)": 0.11, "CH3C(CH2)CH3(g)": 0.09, "NH3(g)": 0.014}, "left_after_its_purge": {"N*": 11, "Mo((CH3)3CN)N*": 1.5, "CN*": 1.0, "C*": 0.14, "C2*": 0.11}, "change_in_solids": {"MoN(s)": 0.14}}]}, "simulated_window_up_to_400_°C": {"rev-vdW-DF2": "none", "r²SCAN+rVV10": "none", "optB88-vdW": "none", "RPBE": "none", "agreement": "No functional has one.", "rev-vdW-DF2, if every adsorbate crowds every other": "none", "rev-vdW-DF2, if the steps whose tops weren't found have no barrier": "none"}}